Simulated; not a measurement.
{"formula": "Rb3Pb2USe6", "space_group": "C2/m", "property": "altermagnetism and spin splitting", "method": {"name": "r²SCAN+rVV10", "program": "dft", "known_error": "Its classing of a given order agreed with a second analysis for all 137 antiferromagnets in our tests, so it is as sure as the calculated order and structure."}, "notes": ["In the calculated order, spins are opposed in half of the U–U pairs at 7.57 Å and in all at 7.59 Å. The real crystal's pattern can be another.", "The values leave out spin–orbit coupling.", "The remaining notes are on the crystal's structure and ground state.", "A partly filled 5f shell has several states in r²SCAN, and a calculation can end in one that is up to 0.1 eV per atom above the lowest, with another gap and another ranking of the magnetic orders.", "The moments on uranium are the spins alone, without the orbital moment, which opposes the spin and is usually as large or larger. The real moments on uranium, and their order, may be quite different, or they may vanish.", "r²SCAN puts the filled 5f levels of uranium too high and the empty ones too low, so the real gap may be much wider than r²SCAN's.", "With spin–orbit coupling a gap in r²SCAN+rVV10 is usually too narrow, so it needn't be nearer the real one than the gap without.", "r²SCAN+rVV10 can choose the wrong magnetic order, or give one to a crystal that really has none."], "caution": "The crystal's structure or ground state is in some doubt; see the notes after the results.", "structure": {"cell": {"a": 7.588, "b": 13.09, "c": 8.156, "beta": 107.89}, "sites": [["Rb", "2a", 0, 0, 0], ["Rb", "4g", 0, 0.3223, 0], ["Pb", "4h", 0, 0.1648, 0.5], ["U", "2d", 0, 0.5, 0.5], ["Se", "4i", 0.2664, 0, 0.705], ["Se", "8j", 0.2184, 0.3477, 0.7002]], "relaxed_in": "r²SCAN+rVV10", "starting_structure": "a calculated one from the Alexandria database"}, "values": {"is_altermagnet": false, "largest_spin_moment_within_a_sphere_μB": 1.36}, "ground_state": {"method": "r²SCAN+rVV10", "program": "dft", "energy_above_hull_meV_per_atom": 0, "magnetic_order": "antiferromagnetic"}, "notes_on_the_results": {"notes": ["It isn't an altermagnet, since a translation takes one spin's atoms to the other's, which makes the two spins' bands the same at every k-point. None of the orders that were searched is one.", "The remaining notes are on the crystal's structure and ground state.", "The spins lie 7.6 Å or more apart and hardly couple, so they would be paramagnetic at all but the lowest temperatures.", "The ground state's band edges weren't searched for again with spin–orbit coupling, so its gap with that may be too wide."]}}